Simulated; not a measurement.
{"formula": "Sc2FeRu5Si2", "space_group": "P4/mbm", "property": "Bader charges", "method": {"name": "r²SCAN, with Bader's analysis of the density", "program": "our DFT code", "known_error": "In our tests on over 100 crystals, our DFT code's and VASP's mean charges of an element differed by 0.01 e in the median, and by about 0.3 e at most, in perchlorates, where our DFT code's match a calculation with all the electrons."}, "notes": ["Sites are numbered by element in the order of the structure's list, and are given only where an element's atoms differ by 0.05 e or more.", "A Bader charge is not an oxidation state: in a salt it's usually smaller, and in an alloy it also counts how the atoms share the space.", "Our own script averages the atoms' charges, and gives any maximum of the density on a bond between two like atoms of a non-metal or metalloid to those atoms.", "Electrons between the atoms, as in an electride, count as an atom's unless the density has a maximum there.", "The remaining notes are on the crystal's structure and ground state.", "r²SCAN puts the magnetic metals Cr, Fe and Co too low in energy beside many of their compounds, so one that has been made can seem unstable, most of all where that element is among its competing phases.", "r²SCAN can give a metal moments that are too large, or that the real one lacks, and can choose the wrong order."], "structure": {"cell": {"a": 9.637, "c": 3.163}, "sites": [["Sc", "4g", 0.1712, 0.6712, 0], ["Fe", "2a", 0, 0, 0], ["Ru", "2c", 0, 0.5, 0.5], ["Ru", "8j", 0.0697, 0.2027, 0.5], ["Si", "4g", 0.3699, 0.8699, 0]], "relaxed_in": "r²SCAN", "starting_structure": "a calculated one from the Alexandria database"}, "values": {"mean_charges_e": {"Sc": 1.63, "Fe": 0.46, "Ru": -1.02, "Si": 0.68}, "charges_of_unlike_sites_e": {"Ru1": -1.14, "Ru2": -0.98}, "mean_basin_volumes_Å3": {"Sc": 10.3, "Fe": 11.5, "Ru": 19.0, "Si": 9.9}}, "ground_state": {"method": "r²SCAN", "program": "our DFT code", "energy_above_hull_meV_per_atom": 19, "magnetic_order": "antiferromagnetic"}, "run_times": {"this_property": ["Our DFT code, r²SCAN single point with Bader charges (40 atoms, 144 k-points, spin-polarised): 2.5 min on 16 vCPUs (Intel Xeon)."]}}